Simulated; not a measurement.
{"formula": "Ag2BeSnSe4", "space_group": "I-4", "property": "quasiparticle band gap", "method": {"name": "G₀W₀ from r²SCAN with the DFT code's correction for the incomplete basis, without phonons or spin–orbit coupling, but for the values that name the coupling", "program": "The DFT code, with the basis correction from", "known_error": "In our tests on 29 compounds of Ag, G₀W₀ from r²SCAN with the basis correction and the self-energy's diagonal alone missed 16 measured band gaps by 0.2 eV on average (by 7% in the median) and by 0.4 at worst, and was too wide in 4 and too narrow in 12. It lay from 0.27 eV below to 0.70 eV above the 13 measured optical gaps, which excitons can lower, and differed from them by 9% in the median. Spin–orbit coupling was included in those tests."}, "notes": ["For the gap with spin–orbit coupling, each band edge is moved as the coupling moves it in r²SCAN."], "structure": {"cell": {"a": 5.965, "c": 10.844}, "sites": [["Ag", "2a", 0, 0, 0], ["Ag", "2c", 0, 0.5, 0.25], ["Be", "2b", 0, 0, 0.5], ["Sn", "2d", 0, 0.5, 0.75], ["Se", "8g", 0.2159, 0.227, 0.6127]], "relaxed_in": "r²SCAN+rVV10", "starting_structure": "a calculated one from the Alexandria database"}, "values": {"band_gap_eV": 1.66, "gap_type": "direct", "valence_top_at": "Γ", "conduction_bottom_at": "Γ", "least_direct_gap_eV": 1.66, "numerical_error_eV": 0.25, "quasiparticle_weight_at_valence_top": 0.75, "quasiparticle_weight_at_conduction_bottom": 0.78, "gap_between_the_same_states_in_r²SCAN_eV": 0.9, "gap_between_the_same_states_with_bare_exchange_eV": 7.0, "band_gap_with_spin_orbit_eV": 1.62, "least_direct_gap_with_spin_orbit_eV": 1.62}, "ground_state": {"method": "r²SCAN+rVV10", "program": "dft", "energy_above_hull_meV_per_atom": 15, "band_gap_eV": 0.87, "band_gap_with_spin_orbit_eV": 0.83, "magnetic_order": "none"}, "notes_on_the_results": {"notes": ["G₀W₀ starts from r²SCAN without rVV10, whose gap on this structure is 0.90 eV.", "On 64 k-points, with the screening and the empty bands cut off at 100 eV, G₀W₀'s gap is an unconverged 1.40 eV between the final edge states. Extrapolating the mesh, from 32 and 64 points, changes that by +0.05 eV. The DFT code's own correction for the incomplete basis, taken from two further runs on that finer mesh, one without it and one with it and with the program's own choice of bands and screening cutoff, changes it by +0.21 eV. The numerical error is about ±0.25 eV, mostly from the basis. The basis's share of that error isn't measured for this crystal, but is taken as 40% of the correction, and at least 0.25 eV.", "The compact d levels of Ag converge very slowly with the basis in GW, so where they form a band edge, the gap rests on the DFT code's correction for that basis, and may be off by a few tenths of an eV.", "As is usual, this G₀W₀ takes only the self-energy's diagonal, and linearises the quasiparticle equation. The weights Z are from the runs without the basis correction.", "The DFT code gives the quasiparticle levels and their correction for the basis, and our own scripts extrapolate them in k-points and interpolate them onto a denser mesh of k-points."]}, "run_times": {"this_property": ["G₀W₀@r²SCAN quasiparticle energies with their ground state (8 atoms, 32 k-points, 497 bands, 100 eV screening cutoff): 38 s on 4 vCPUs (AMD EPYC).", "G₀W₀@r²SCAN quasiparticle energies with their ground state (8 atoms, 4×4×4 k-mesh, 497 bands, 100 eV screening cutoff): 26 s on 16 vCPUs (AMD EPYC).", "r²SCAN+rVV10 single point with band energies, 2 runs (8 atoms, 128 k-points): 11 s (bands at 11 k-points) and 11 s (bands at 1 k-point) on 4 vCPUs (AMD EPYC).", "G₀W₀@r²SCAN quasiparticle energies without the basis correction, with their ground state (8 atoms, 4×4×4 k-mesh, 497 bands, 100 eV screening cutoff): 4.8 min on 4 vCPUs (Intel Xeon).", "G₀W₀@r²SCAN quasiparticle energies with the basis correction, with their ground state (8 atoms, 4×4×4 k-mesh, 317 bands, 100 eV screening cutoff): 4.2 min on 4 vCPUs (Intel Xeon).", "r²SCAN single point, 2 runs (8 atoms): 10 s (4×4×4 k-mesh) and 19 s (200 k-points) on 4 vCPUs (AMD EPYC).", "r²SCAN single point with band energies, 2 runs (8 atoms, 128 k-points): 15 s (bands at 3 k-points) and 32 s (bands at 97 k-points) on 4 vCPUs (AMD EPYC).", "r²SCAN+SOC single point with band energies (8 atoms, 75 k-points, with a search for the band edges over many further k-points): 20 s on 16 vCPUs (AMD EPYC).", "r²SCAN single point with band energies (8 atoms, 128 k-points, bands at 1 k-point): 10 s on 4 vCPUs (AMD EPYC).", "Together these used 58 vCPU-minutes."]}}